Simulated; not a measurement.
{"formula": "SrAgAu2Zn", "space_group": "I-4m2", "property": "optical response and colour of a metal", "method": {"name": "r²SCAN", "program": "dft", "known_error": "In our tests on 21 metals, its reflectance near 633 nm missed the measured one by 4 percentage points in the median, but by 19 to 28 in copper, TiN and AuAl₂, and in an earlier test by 38 in VN."}, "notes": ["The spectrum is that of independent particles, without local fields or spin–orbit coupling. The free electrons' damping isn't calculated, but taken as 0.1 eV. The transitions between bands are smeared by 0.1 eV, and their lifetimes, which would smooth peaks and dips, are left out.", "A reflectance is a flat surface's at normal incidence, and the colour is that of its mirror reflection in daylight. They and ε are means over polarisations. The film is free-standing and has that mean ε, and the sunlight is AM1.5G. The sphere is far smaller than the wavelength, and a value for a range is a mean over photon energy. The dip is the lowest clear local minimum from 390 to 750 nm, and its place is only rough.", "r²SCAN puts the filled d bands of Ag and Au too high, so any transitions from them begin too low, in a true metal by some tenths of an eV.", "The lowest plasmon is taken as the first energy at which ε₁ rises through zero with an ε₂ under 2, or under 5 if that zero is sharp. The strongest peak of energy loss can lie far higher."], "structure": {"cell": {"a": 4.243, "c": 12.302}, "sites": [["Sr", "2a", 0, 0, 0], ["Ag", "2c", 0, 0.5, 0.25], ["Au", "4e", 0, 0, 0.3889], ["Zn", "2d", 0, 0.5, 0.75]], "relaxed_in": "r²SCAN", "starting_structure": "a calculated one from the Alexandria database"}, "values": {"unscreened_plasma_energy_of_free_electrons_eV": 5.52, "least_unscreened_plasma_energy_over_polarisations_eV": 5.41, "polarisation_of_plasmon_and_onset": "none, as they are those of the mean ε", "lowest_plasmon_eV": 7.4, "interband_onset_eV": null, "reflectance_percent": {"450 nm": 64, "550 nm": 63, "633 nm": 71, "650 nm": 73}, "permittivity_at_633_nm": {"ε1": -12, "ε2": 8.7}, "dip_in_reflectance": {"wavelength_nm": 570, "reflectance_percent": 62}, "interband_ε2": {"0.5 eV": 35, "0.75 eV": 48, "1 eV": 37, "1.25 eV": 26, "1.5 eV": 21, "2 eV": 8.0, "3 eV": 4.3, "5 eV": 4.8}, "plasmonic_quality_−ε1/ε2_at_633_nm": 1.4, "colour_CIELAB": {"L*": 85, "a*": 1, "b*": 1, "C*": 1}, "sunlight_absorbed_by_an_opaque_piece_percent": 29, "daylight_through_a_10_nm_film_percent": 38, "width_of_hyperbolic_range_eV": 0.0, "absorption_of_a_small_sphere_in_water_um2_per_um3": {"400 to 700 nm": 32, "700 to 1350 nm": 4.3}, "mean_interband_ε2_from_800_to_2500_nm": 34}, "ground_state": {"method": "r²SCAN", "program": "dft", "energy_above_hull_meV_per_atom": 57, "magnetic_order": "none"}, "notes_on_the_results": {"notes": ["The free electrons' plasma energy is 5.52 eV (5.4 across c and 5.7 along c). The mean ε₁ first rises through zero at 4.69 eV, but with an ε₂ of 4.5 that is too damped to count as a plasmon. With such a loss a zero counts only if its width is under a fifth of its energy, and this one's width is more than that energy. The lowest zero that is sharp, or has little loss, is the plasmon at 7.40 eV. By axis, the lowest plasmons are: none under 8 eV (a zero at 4.14 eV is too damped) across c and 7.42 eV (a zero at 4.63 eV is too damped) along c.", "Up to 8 eV, the mean ε₂ of the transitions between bands has local peaks of 48 at 0.8 eV and 4.9 at 5.1 eV. It is already over 1 at 0.3 eV, the lowest energy that is looked at, so no onset is given. A clear window, in which it stays under 1 just above the plasmon, is looked for only where the plasmon lies under 5 eV.", "At 633 nm, by axis, ε is −7.8 + 8.9i across c and −20 + 8.2i along c. Depending on the polarisation, it reflects 64% across c and 85% along c, a contrast of 21 points.", "Between 0.5 and 5 eV, a small sphere of it in water absorbs with its most prominent peak at 3.17 eV, where its cross-section for each volume is 87 μm² per μm³ and ε is −3.4 + 2.9i for the polarisation that absorbs most. The sphere's plasmon needs ε₁ near −3.5 and a small ε₂.", "From 4.88 eV to 5.16 eV, ε₁ is negative for one polarisation and positive for another, and that is the widest of several such stretches. But to count as hyperbolic it has to be larger in size than ε₂ in both, and no such range is 0.05 eV wide. Within that stretch it comes nearest at 5.04 eV, where ε is 0.18 + 4.4i across c and −0.91 + 5.7i along c."]}, "run_times": {"this_property": ["r²SCAN single point with independent-particle optics (5 atoms, 576 k-points, 79 bands, k·p interpolation between the k-points): 64 s on 4 vCPUs (AMD EPYC)."]}}